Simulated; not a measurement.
{"formula": "Ge2P2S6", "space_group": "Pc", "property": "second-order optical susceptibility", "method": {"name": "r²SCAN perturbation theory to third order, for the electrons at low frequency with the ions held, on the structure from r²SCAN+rVV10", "program": "The DFT code, with our own scripts for the figures over directions", "known_error": "In our tests on 17 crystals with gaps over 1.5 eV in r²SCAN, a main entry was typically 15% from the one measured with infrared light and at worst 3 times it, in NaNO₂, and small entries were far rougher."}, "notes": ["The response has local fields but no excitons, and keeps r²SCAN's own gap, which is about 2.4 eV on its k-mesh, though a mesh can miss the band edges.", "d is half of χ⁽²⁾, in Voigt's notation with x along a, y along b and z normal to both. Symmetry, and Kleinman's at low frequency, gives the entries that aren't listed, and all change sign in the inverted crystal.", "A powder's d is Kurtz and Perry's root mean square over orientations, which ignores phase matching. The largest d is a size, without its sign.", "The remaining notes are on the crystal's structure and ground state.", "The gap in r²SCAN+rVV10 is typically 20 to 30% too narrow, by our tests."], "structure": {"cell": {"a": 6.398, "b": 7.442, "c": 11.456, "beta": 123.29}, "sites": [["Ge", "2a", 0, 0.0947, 0], ["Ge", "2a", 0.4294, 0.3554, 0.4645], ["P", "2a", 0.8321, 0.1365, 0.2346], ["P", "2a", 0.8292, 0.3556, 0.3659], ["S", "2a", 0.0524, 0.4567, 0.8591], ["S", "2a", 0.2018, 0.0715, 0.3388], ["S", "2a", 0.4757, 0.4519, 0.276], ["S", "2a", 0.649, 0.0689, 0.7574], ["S", "2a", 0.6759, 0.2262, 0.0384], ["S", "2a", 0.9667, 0.2328, 0.5529]], "relaxed_in": "r²SCAN+rVV10", "starting_structure": "a guess, made by putting other elements into another crystal's structure, and relaxing or resizing it with learned potentials"}, "values": {"powder_d_pm_per_V": 13.0, "largest_d_with_pump_and_harmonic_polarised_alike_pm_per_V": 20.7, "light_polarised_for_that_d": "at θ = 66° from z and φ = 0° from x", "d_pm_per_V": {"d11": 18.2, "d12": 8.62, "d33": 8.55, "d13": 5.1, "d31": 3.82, "d32": 2.75}, "refractive_indices_for_light_polarised": {"at θ = 23° from z and φ = 0° from x": 2.405, "along b": 2.456, "at θ = 67° from z and φ = 180° from x": 2.681}, "miller_ratio_pm_per_V": 0.086}, "ground_state": {"method": "r²SCAN+rVV10", "program": "dft", "energy_above_hull_meV_per_atom": 19, "magnetic_order": "none"}, "notes_on_the_results": {"notes": ["Miller's ratio is the powder's d over the cube of the mean linear susceptibility. The run bounds its own numerical error at 0.05 pm/V in an entry of d."]}, "run_times": {"this_property": ["r²SCAN DFPT Raman tensors and χ⁽²⁾ with their ground state (20 atoms, 24 k-points, 60-point k-mesh for the density and further k-points of its own for the field's response): 4.8 min on 16 vCPUs (Intel Xeon)."]}}